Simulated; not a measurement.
{"material": "amorphous Hf₅₆Si₂₆La₁₈ oxide", "nominal_atomic_percent": {"Hf": 19.24, "La": 6.19, "O": 65.64, "Si": 8.93}, "how_its_cells_were_made": "The learned potential PET-MAD-S 1.6 cooled 6 melts of about 98 atoms (starting temperature 4200 to 4500 K) at 93 to 99 K/ps, with its pressure corrected to DFT's, to 45% of their starting temperature, and then to 300 K in a few ps. VASP, in r²SCAN+rVV10 without spin, then relaxed each glass's atoms and volume at 0 K. Springs kept the hot anions from pairing. So fast a quench leaves more disorder than a real glass has, and the composition may really crystallise or unmix.", "cell": "Number 1 of 6. One cell's values scatter about the glass's.", "atoms_in_the_cell": {"Hf": 19, "La": 6, "O": 65, "Si": 9}, "structure": {"method": "A learned potential's quench, last relaxed in r²SCAN+rVV10 by our DFT code.", "cubic_cell_side_angstrom": 10.989, "positions_angstrom": {"Hf": [[6.44, 8.13, 2.89], [9.97, 5.76, 8.25], [7.95, 3.49, 9.78], [8.59, 2.96, 6.07], [3.61, 5.79, 9.38], [0.49, 4.61, 3.56], [5.41, 2.1, 5.98], [0.51, 7.84, 4.13], [2.48, 10.86, 10.49], [9.17, 5.87, 0.97], [0.74, 7.84, 10.75], [5.87, 5.19, 1.6], [3.98, 9.53, 4.91], [2.75, 5.82, 1.6], [1.74, 8.37, 7.67], [4.33, 2.34, 9.18], [0.35, 0.15, 1.78], [1.74, 3.17, 7.21], [8.48, 6.11, 5.12]], "La": [[10.02, 0.63, 8.38], [3.37, 5.9, 5.47], [5.0, 0.63, 1.74], [0.82, 3.55, 10.52], [6.73, 8.42, 6.94], [8.29, 2.78, 2.77]], "O": [[1.61, 4.34, 5.36], [5.97, 3.36, 2.54], [8.61, 10.41, 10.48], [9.72, 4.91, 10.16], [10.12, 8.98, 4.98], [9.41, 0.6, 1.78], [1.96, 6.0, 10.64], [0.44, 0.73, 3.68], [6.09, 3.0, 9.75], [4.95, 9.49, 8.27], [3.9, 4.6, 2.88], [9.88, 4.36, 2.14], [7.98, 4.38, 4.42], [2.87, 3.8, 9.23], [4.98, 3.99, 5.08], [2.62, 10.55, 1.72], [10.95, 6.74, 1.24], [2.84, 6.66, 7.76], [9.34, 4.86, 6.51], [7.56, 4.42, 0.63], [4.37, 1.85, 3.88], [2.26, 8.99, 9.52], [8.82, 2.62, 8.08], [10.28, 6.22, 4.12], [0.55, 9.89, 0.04], [9.16, 1.96, 10.57], [1.32, 1.69, 5.95], [9.0, 7.74, 10.79], [6.79, 6.11, 6.41], [0.57, 9.15, 2.48], [4.63, 7.42, 9.93], [9.25, 7.41, 6.89], [0.53, 4.62, 8.1], [4.88, 0.02, 5.95], [5.04, 5.15, 8.09], [1.82, 6.26, 3.43], [3.77, 1.53, 10.95], [6.7, 3.48, 6.95], [0.21, 7.3, 8.88], [2.57, 8.77, 3.75], [6.76, 8.78, 9.76], [7.09, 1.22, 1.0], [1.13, 1.34, 0.43], [2.5, 7.91, 1.18], [2.97, 9.83, 6.78], [1.45, 7.58, 5.81], [5.39, 1.07, 7.92], [7.52, 6.49, 2.07], [4.97, 6.86, 2.44], [8.48, 9.88, 7.03], [9.78, 1.2, 5.99], [7.23, 9.16, 1.34], [4.48, 9.98, 10.86], [3.71, 2.76, 7.08], [0.8, 2.01, 8.65], [7.7, 5.23, 8.65], [0.02, 9.53, 7.41], [7.2, 1.89, 5.0], [3.17, 0.5, 8.67], [10.36, 2.98, 4.43], [4.79, 7.95, 5.52], [4.37, 5.16, 0.33], [1.53, 4.23, 1.84], [5.23, 9.76, 3.32], [7.47, 7.84, 4.56]], "Si": [[5.1, 8.92, 9.82], [4.7, 3.41, 3.6], [2.2, 9.08, 2.22], [8.5, 0.74, 0.44], [6.52, 4.99, 7.53], [0.04, 1.55, 5.0], [4.21, 10.82, 7.55], [9.74, 8.98, 6.55], [7.93, 8.93, 10.89]]}}, "density": {"method": "The volume that VASP's r²SCAN+rVV10 gave after the learned potential's quench.", "known_error": "It was 4% from the measured density (root mean square) in 45 oxide glasses and dense films.", "g_per_cm3": 6.9}, "thermal_conductivity": {"method": "Calculated by the harmonic theory of Allen and Feldman, in r²SCAN+rVV10 without spin, by our plane-wave PAW DFT code. That relaxed the cell's atoms again at its volume, to 0.003 eV/Å, and found its force constants by perturbation theory, at 500 eV and Γ. They were interpolated to 4×4×4 wavevectors, with the long-ranged forces of the Born charges. A mode's diffusivity sums its couplings to the others by the heat flux, and we gave that sum's delta function a Gaussian's standard deviation of 1.2 meV, which is four spacings of the lower half of the modes. The modes have Bose–Einstein statistics, and the structure is frozen at every temperature. Anharmonicity, the long free paths of sound waves, any electrons' heat and a film's interfaces are left out.", "known_error": "It usually reads low, and it failed its check on films. For about 55 bulk oxide glasses at room temperature, it gave a median 0.8 of the measured value, and 0.65 to 1.1 for eight in ten. About a quarter of those were measured as diffusivities, which we multiplied by our own heat capacities. For 19 oxide and nitride films the median was 0.8 too, but that range was 0.5 to 1.6, and it predicted the changes between one laboratory's films no better than assuming none. In–Zn and In–Ga–Zn oxides read 0.45 to 0.75, and no oxide of Hf or Zr could be checked. Other temperatures are nearly unchecked, and the cold values can be much lower still, as Si₃N₄'s was at 100 K.", "cautions": ["Some of these results are doubtful; see the notes after them."], "at_300_k_w_per_m_k": 0.679, "along_x_y_and_z_at_300_k_w_per_m_k": [0.665, 0.663, 0.709], "by_temperature_w_per_m_k": {"100 K": 0.356, "150 K": 0.479, "200 K": 0.568, "250 K": 0.632, "300 K": 0.679, "400 K": 0.739, "500 K": 0.773, "600 K": 0.794}, "notes_on_the_results": {"cautions": ["In this cell, some interpolated modes away from Γ are imaginary, and are left out."]}}, "dielectric_response": {"method": "Perturbation theory in r²SCAN+rVV10 by our DFT code, on a shifted 2×2×2 mesh, with the ions' part from the harmonic modes at Γ. One soft mode can dominate that part in a cell.", "known_error": "These weren't themselves checked against measurements. In 356 oxide cells both constants were a median 2% above those of a method in VASP, whose static constant erred by about 25% against measured oxides. That one was 1.6 to 1.8 times too high for five of nine films with much La or Zr, and only 0.4 to 0.6 of the four highest measured constants, those of Nb₂O₅, SrTa₂O₆, LaLuO₃ and a bismuth borate.", "electronic_dielectric_constant": 3.68, "static_dielectric_constant": 16.2, "mean_born_charges_e": {"Hf": 4.77, "La": 4.22, "O": -2.25, "Si": 3.38}}, "run_times": ["r²SCAN+rVV10 relaxation, perturbation theory with a field and Allen–Feldman sums in our DFT code (99 atoms): 679 s on 16 vCPUs (AMD EPYC)."]}